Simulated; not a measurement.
{"formula": "C5H13ClN2O2S", "space_group": "P2_1/m", "property": "refractive index and optical absorption", "method": {"name": "r²SCAN+rVV10 by independent particles, moved to HSE06's gap, without excitons, local fields, phonons or spin–orbit coupling", "program": "dft", "known_error": "In our tests on three crystals of molecules or rare-gas atoms the refractive index was 6 to 9% too high, partly because their relaxed cells are denser than the measured ones."}, "notes": ["The onsets rest on HSE06's gap, which is too narrow in such crystals, and leave out excitons, which lower a real edge and so take back much of that error, or reverse it. In our two tests, that gap lay 0.3 and 0.4 eV above the measured edge of absorption.", "The remaining notes are on the crystal's structure and ground state.", "In a crystal of molecules, the gap in r²SCAN+rVV10 was typically 35 to 45% narrower than by G₀W₀ in our tests."], "structure": {"cell": {"a": 5.996, "b": 9.018, "c": 7.88, "beta": 101.17}, "sites": [["C", "2e", 0.1091, 0.25, 0.497], ["C", "4f", 0.2487, 0.6134, 0.2861], ["C", "4f", 0.3803, 0.6143, 0.1409], ["H", "2e", 0.1778, 0.25, 0.3781], ["H", "2e", 0.5685, 0.25, 0.0579], ["H", "2e", 0.8421, 0.25, 0.0264], ["H", "4f", 0.0667, 0.6021, 0.2316], ["H", "4f", 0.16, 0.1498, 0.5718], ["H", "4f", 0.3045, 0.5181, 0.368], ["H", "4f", 0.3302, 0.5177, 0.0595], ["H", "4f", 0.4368, 0.1123, 0.8109], ["O", "4f", 0.257, 0.6124, 0.6575], ["N", "2e", 0.6705, 0.25, 0.9664], ["N", "2e", 0.7036, 0.25, 0.6096], ["S", "2e", 0.8107, 0.25, 0.4313], ["Cl", "2e", 0.1928, 0.25, 0.0684]], "relaxed_in": "r²SCAN+rVV10", "starting_structure": "a measured one from the Crystallography Open Database"}, "values": {"refractive_index_at_long_wavelengths": 1.64, "electronic_permittivity": 2.68, "refractive_index_at_589_nm": 1.65, "refractive_index_at_589_nm_by_polarisation": {"at 51° from c": 1.64, "along b": 1.66, "at 39° from a": 1.66}, "birefringence_at_long_wavelengths": 0.021, "birefringence_at_589_nm": 0.022, "abbe_number": 63, "onset_of_direct_absorption_at_1_per_μm_eV": 7.0, "onset_above_band_gap_eV": 0.12, "onset_of_direct_absorption_at_10_per_μm_eV": 7.7, "direct_absorption_at_589_nm_per_μm": 0, "efficiency_of_an_ideal_solar_cell_0.5_μm_thick_by_direct_absorption_percent": 0.0}, "ground_state": {"method": "r²SCAN+rVV10", "program": "dft", "energy_above_hull_meV_per_atom": 175, "magnetic_order": "none"}, "notes_on_the_results": {"notes": ["Every transition is moved up by 1.01 eV, which makes the least direct gap 6.88 eV, as in HSE06. That is also its band gap.", "The transition across r²SCAN+rVV10's least direct gap, at Γ, is weak: its Kane energy 2|p|²/m is 0.40 eV, as a mean over polarisations. That is summed over the 2 transitions within about 0.03 eV of the lowest. The first transition at that point whose mean Kane energy is 1 eV or more lies 1.21 eV higher.", "Some polarisation reaches 1 per μm at 6.91 eV, and at 7.26 eV all of them do, a spread of 0.35 eV. The first polarisation lies nearly perpendicular to the ab plane and the last at 15° from a, 79° apart.", "Up to 14 eV, the mean ε₂, smoothed by 0.1 eV, has peaks of 3.4 at 10.9 eV and 3.6 at 13.0 eV."]}, "run_times": {"this_property": ["HSE06 single point with band energies (48 atoms, 12 k-points, bands at 7 k-points): 28 s on 16 vCPUs (Intel Xeon).", "r²SCAN+rVV10 single point with independent-particle optics (48 atoms, 40 k-points, 182 bands, k·p interpolation between the k-points): 18 s on 16 vCPUs (Intel Xeon).", "r²SCAN+rVV10 single point with independent-particle optics (48 atoms, 40 k-points, 1 k-point for the optics, 80 empty bands): 13 s on 16 vCPUs (AMD EPYC).", "Together these used 16 vCPU-minutes."]}}